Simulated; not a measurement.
{"formula": "Ti3TaRh4", "space_group": "Pmma", "property": "orbital make-up of the electronic states", "method": {"name": "r²SCAN, with Löwdin's projections of the states", "program": "our DFT code", "known_error": "In our tests on 61 crystals, our DFT code and VASP agreed within 0.05 eV on a centre and 1 point on a share nine times in ten, but another choice of orbitals often changes a share by 10 to 60% of itself, and typically moves a centre by 0.1 eV, or by 0.3 for an early metal's d and 0.7 for a metal's p."}, "notes": ["Our DFT code projects the states on free atoms' orbitals, made orthogonal by Löwdin's method, and our own script averages over energy, so counts and shares are approximate.", "A shell's centre is the mean energy of the middle 80% of its filled states, over all its element's atoms, and its marks are the means around their 10% and 90% points. Its count includes its share of the bonds, so a formally empty shell has one too.", "Energies are from the Fermi level, and states are counted down to −12 eV, or −17 for Ti 3d and Ta 5d. A shell may have gaps between its marks, so its centre is a mean and needn't be a level. Weight in a distant band can pull a mark far out, and the centre too.", "Densities of states are of both spins, and are converged to about 5%, except beside narrow peaks and in dips. Those at the Fermi level are averaged over about 0.1 eV, so beside a steep edge they take in its tail.", "The rest of the states lies in shells that aren't named, such as most elements' outer s, or in no orbital, as between the atoms. Most metals' empty p shells aren't projected on, so their neighbours' counts and shares take in part of that weight.", "These states are calculated without spin–orbit coupling, which would split Ta 5d."], "values": {"filled_shells": {"Ti 3d": {"electrons_per_atom": 2.8, "centre_eV": -2.4, "lower_mark_eV": -4.8, "upper_mark_eV": -0.3}, "Ta 5d": {"electrons_per_atom": 3.9, "centre_eV": -3.03, "lower_mark_eV": -5.1, "upper_mark_eV": -0.4}, "Rh 4d": {"electrons_per_atom": 8.3, "centre_eV": -3.37, "lower_mark_eV": -4.9, "upper_mark_eV": -1.6}}, "states_at_the_fermi_level_per_eV_per_atom": 0.81, "mean_states_per_eV_per_atom_in_ranges_from_the_fermi_level": {"−1.5 to 0 eV": 0.63, "−0.3 to 0 eV": 0.82, "0 to 0.3 eV": 0.94, "0 to 1.5 eV": 1.24}, "shares_at_the_fermi_level_percent": {"Ti 3d": 52, "Rh 4d": 24, "Ta 5d": 13, "the rest": 11}, "states_at_the_fermi_level_per_eV_per_atom_of_its_element": {"Ti 3d": 1.13, "Ta 5d": 0.87, "Rh 4d": 0.39}}, "structure": {"cell": {"a": 8.894, "b": 5.792, "c": 4.675}, "sites": [["Ti", "2a", 0, 0, 0], ["Ti", "2e", 0.25, 0, 0.4312], ["Ti", "2f", 0.25, 0.5, 0.4373], ["Ta", "2b", 0, 0.5, 0], ["Rh", "4h", 0, 0.2491, 0.5], ["Rh", "4k", 0.25, 0.248, 0.9086]], "relaxed_in": "r²SCAN", "starting_structure": "a calculated one from the Alexandria database"}, "ground_state": {"method": "r²SCAN", "program": "our DFT code", "energy_above_hull_meV_per_atom": 61, "magnetic_order": "none"}, "notes_on_the_results": {"notes": ["Within 1.5 eV of the Fermi level the density of states, per eV and atom and averaged over about 0.1 eV, is highest (1.70) at +1.35 eV. Within 1.5 eV of the Fermi level it is lowest (0.35) at −1.00 eV."]}, "run_times": {"this_property": ["Our DFT code, r²SCAN single point with density of states (16 atoms, 192 k-points, 1,344-point k-mesh for the density of states): 1.9 min on 16 vCPUs (Intel Xeon)."]}}